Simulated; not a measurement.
{"formula": "CoSnO3", "space_group": "R-3", "property": "refractive index and optical absorption", "method": {"name": "r²SCAN+U by independent particles, moved to HSE06's gap, without excitons, local fields, phonons or spin–orbit coupling", "program": "dft", "known_error": "We have no test on magnets, and in our tests on 54 other crystals with direct gaps over 1.2 eV, it missed the refractive index measured below the gap by 3% on average."}, "notes": ["In a magnet one shift for all transitions is crude, and those within an ion's own shell, which colour many such crystals, are missing.", "The onsets share the error of HSE06's gap. In our tests on 44 magnetic insulators of 3d metals, HSE06 missed the measured gap, mostly an edge of absorption, by 0.7 eV on average, and was usually too wide.", "The remaining notes are on the crystal's structure and ground state.", "In our tests on oxides, the gap in r²SCAN with a U missed measured ones by 0.5 eV on average, and was about as often too wide as too narrow.", "r²SCAN+U can choose the wrong magnetic order, or give one to a crystal that really has none."], "values": {"refractive_index_at_long_wavelengths": 2.02, "electronic_permittivity": 4.08, "refractive_index_at_589_nm": 2.07, "refractive_index_at_589_nm_by_polarisation": {"across c": 2.09, "along c": 2.04}, "birefringence_at_long_wavelengths": 0.046, "birefringence_at_589_nm": 0.049, "abbe_number": 26, "onset_of_direct_absorption_at_1_per_μm_eV": 3.69, "onset_above_band_gap_eV": 0.93, "onset_of_direct_absorption_at_10_per_μm_eV": 4.41, "direct_absorption_at_589_nm_per_μm": 0, "efficiency_of_an_ideal_solar_cell_0.5_μm_thick_by_direct_absorption_percent": 1.4}, "structure": {"cell": {"a": 5.306, "c": 14.064}, "sites": [["Co", "6c", 0, 0, 0.1398], ["Sn", "6c", 0, 0, 0.3518], ["O", "18f", 0.0079, 0.3046, 0.2517]], "relaxed_in": "r²SCAN+U (U = 2.3 eV on Co)", "starting_structure": "a calculated one from the Materials Project"}, "ground_state": {"method": "r²SCAN+U", "program": "dft", "energy_above_hull_meV_per_atom": 26, "magnetic_order": "antiferromagnetic"}, "notes_on_the_results": {"notes": ["Every transition is moved up by 0.71 eV, which makes the least direct gap 2.78 eV, as in HSE06. The band gap in HSE06 is 2.76 eV, and without phonons nothing is absorbed between the two.", "The transition across r²SCAN+U's least direct gap is weak: its Kane energy 2|p|²/m is 0.06 eV, as a mean over polarisations (0.09 across c and 0.00 along c). That is summed over the 2 transitions within about 0.03 eV of the lowest. The first transition at that point whose mean Kane energy is 1 eV or more lies 1.25 eV higher.", "Direct absorption that is under 1 per μm, but can still matter in a thick piece, begins at the least direct gap of 2.78 eV.", "Some polarisation reaches 1 per μm at 3.57 eV, and at 3.95 eV all of them do, a spread of 0.38 eV. By axis, it is first reached at 3.57 eV across c and 3.95 eV along c.", "Up to 10 eV, the mean ε₂, smoothed by 0.1 eV, has peaks of 4.0 at 6.9 eV and 3.2 at 8.2 eV.", "Sunlight (AM1.5G) offers 3.5 mA/cm² above the band gap of 2.76 eV, of which a film 500 nm thick on a mirror, with no reflection at its front, absorbs 0.6. With only the radiative loss of a perfect absorber with that gap, a film's efficiency would be 1.4%."]}, "run_times": {"this_property": ["HSE06 single point (20 atoms, 32 k-points, spin-polarised): 29 s on 16 vCPUs (AMD EPYC).", "r²SCAN+U single point with independent-particle optics (20 atoms, 196 k-points, 171 bands, k·p interpolation between the k-points, spin-polarised): 57 s on 16 vCPUs (AMD EPYC).", "r²SCAN+U single point with independent-particle optics (20 atoms, 196 k-points, 1 k-point for the optics, 48 empty bands, spin-polarised): 25 s on 16 vCPUs (AMD EPYC).", "Together these used 30 vCPU-minutes."]}}